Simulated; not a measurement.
{"material": "amorphous Zr₅₉Hf₃₅Ti₆ oxide", "family": "amorphous high-κ oxides", "design": {"base": "Zr", "second": "Ti", "second_percent": 6, "third": "Hf", "third_percent": 35, "fourth": null, "fourth_percent": 0, "nitrogen": 0}, "nominal_atomic_percent": {"Hf": 11.67, "O": 66.67, "Ti": 2.0, "Zr": 19.67}, "method": "One cell of this glass, which learned potentials quenched from the melt and DFT then relaxed. One cell's values scatter about the glass's. Springs kept the hot anions from pairing. So fast a quench leaves more disorder than a real glass has, and the composition may really crystallise or unmix. VASP then calculated the cells in r²SCAN+rVV10 at one k-point, without spin. A cell counts as relaxed if no force is over 0.15 eV/Å. A learned potential proposes how the ions follow a strain or a field, and directions in which it slides are pinned. That can leave one cell's modulus a fifth too high. The moduli are Voigt's averages, an upper bound. Neighbours are counted within 1.32 times the cation's usual distance to its three nearest anions, and their means are over the cations. The mean bond length averages each kind of bond's median. The formation energy is from the elements' crystals and molecules, whose runs had their own cutoff and k-meshes, with no correction. The electrons' responses are plain r²SCAN's. The spectrum is of independent electrons on a finer mesh, with the empty bands raised by HSE06's shift. Tauc's line is fitted where α is 30,000 to 200,000 per cm, and no gap is given where it ends well below the cells' lowest transitions. The index is at 633 nm, from ε∞ in a finite field, with that spectrum's dispersion.", "check_against_measurements": {"summary": "Against measurements on dense films and bulk glasses of oxides and oxynitrides, this method's mean error, and its root-mean-square error in a change, were: density 1% low and 5% (45 cases); Young's modulus 18% low and 21% (29 cases); index 1% high and 3% (34 cases); dielectric constant κ 3% low and 37% (76 cases); Tauc gap 13% low and 23% (31 cases, and 1 with no value). Over amorphous materials of all sorts, they were 1% high and 2% for 50 bond lengths, and 1% high and 13% for 53 coordination numbers. No formation energy or thermal conductivity was compared.", "properties": {"density": {"bar": "met", "least_change_taken_as_resolved": "12%"}, "Young's modulus": {"bar": "missed, with an error in a change of 21% (23% among films), against a bar of 11% and 64% for predicting no change", "least_change_taken_as_resolved": "26%"}, "refractive index": {"bar": "missed, with an error in a change of 4.1% among films, against a bar of 3.5% and 19% for predicting no change", "least_change_taken_as_resolved": "7%"}, "dielectric constant κ": {"bar": "missed, with an error in a change of 37% (45% among films), against a bar of 15% and 90% for predicting no change", "least_change_taken_as_resolved": "57%"}, "Tauc gap": {"bar": "missed, with an error in a change of 23%, against a bar of 9% and 39% for predicting no change", "least_change_taken_as_resolved": "26%"}, "mean bond length": {"bar": "missed, with an error in a change of 2.7% among films, against a bar of 2% and 22% for predicting no change", "least_change_taken_as_resolved": "4%"}, "mean coordination number": {"bar": "missed, with an error in a change of 13% (15% among films), against a bar of 10% and 69% for predicting no change", "least_change_taken_as_resolved": "17%"}}}, "known_limit": "In the comparison with measurements, five of nine films with much La or Zr had a calculated κ of 1.6 to 1.8 times the measured one, though two of LaLuO₃ had a third too little. So a rise in κ that comes from adding either may not be real.", "atoms_in_the_cell": {"Hf": 12, "O": 68, "Ti": 2, "Zr": 20}, "density_g_per_cm3": 6.813, "youngs_modulus_gpa": 149.074, "mean_coordination": 6.412, "mean_bond_length_angstrom": 2.105, "formation_energy_ev_per_atom": -3.656, "static_dielectric_constant": 22.133, "refractive_index": 2.176, "tauc_gap_ev": 4.438, "bulk_modulus_gpa": 127.959, "shear_modulus_gpa": 57.08, "electronic_dielectric_constant": 4.573, "hse06_gap_between_levels_at_gamma_ev": 4.059, "failures": [], "structure_from_the_learned_potential": {"cubic_cell_side_angstrom": 10.804, "positions_angstrom": {"Hf": [[4.993, 6.612, 7.061], [3.938, 10.415, 0.922], [9.338, 7.427, 10.599], [0.57, 9.631, 0.731], [10.533, 4.011, 8.98], [8.702, 0.961, 10.204], [3.457, 8.324, 9.428], [6.416, 5.913, 2.206], [2.645, 2.821, 0.476], [0.108, 1.963, 6.008], [6.884, 2.97, 7.716], [3.203, 6.091, 4.599]], "O": [[3.22, 10.16, 5.262], [1.951, 5.201, 6.325], [4.857, 6.463, 1.025], [2.985, 6.501, 10.117], [9.265, 2.935, 10.108], [2.113, 4.555, 1.589], [7.995, 2.063, 1.268], [10.623, 8.819, 9.825], [5.464, 9.921, 7.57], [5.38, 7.418, 9.005], [0.889, 2.863, 7.671], [8.302, 2.069, 4.094], [6.952, 4.659, 0.4], [7.507, 7.333, 0.784], [4.973, 2.837, 7.007], [8.359, 5.233, 2.741], [10.397, 5.788, 7.913], [0.774, 7.338, 1.495], [3.063, 1.27, 7.195], [6.834, 2.119, 9.565], [10.105, 3.22, 2.474], [3.059, 2.567, 9.248], [2.092, 0.581, 0.067], [0.835, 0.051, 6.732], [6.115, 3.658, 2.627], [4.849, 9.664, 10.116], [3.453, 10.4, 2.844], [0.986, 3.392, 10.349], [7.356, 10.279, 0.091], [4.423, 3.905, 0.172], [9.791, 5.454, 10.555], [6.973, 7.746, 3.381], [4.627, 1.753, 4.536], [6.535, 5.034, 8.331], [9.039, 5.916, 5.651], [1.103, 5.771, 3.847], [10.697, 0.98, 3.989], [10.101, 7.707, 4.211], [2.301, 9.791, 8.608], [8.771, 3.802, 7.705], [3.06, 7.497, 2.999], [5.466, 9.384, 1.976], [0.991, 9.648, 2.859], [8.197, 10.468, 8.603], [0.182, 8.268, 6.984], [3.221, 7.653, 7.522], [2.002, 2.03, 2.366], [4.015, 5.078, 8.404], [5.124, 5.755, 3.652], [4.493, 7.62, 5.339], [3.215, 4.148, 3.934], [10.504, 0.637, 9.102], [1.776, 7.7, 5.137], [10.07, 0.513, 1.019], [4.43, 5.033, 5.969], [6.007, 10.169, 4.848], [8.327, 10.519, 3.151], [2.574, 8.874, 0.462], [4.48, 1.519, 0.957], [6.782, 1.311, 6.549], [8.233, 7.596, 8.893], [9.304, 0.928, 6.511], [1.849, 2.246, 4.998], [7.018, 3.992, 5.539], [10.512, 3.758, 5.085], [9.53, 8.776, 1.322], [6.946, 7.063, 6.513], [8.587, 9.357, 5.983]], "Ti": [[9.437, 1.256, 2.658], [0.877, 7.842, 3.301]], "Zr": [[2.014, 0.593, 3.786], [4.655, 9.063, 3.888], [5.175, 5.507, 10.023], [2.082, 9.115, 6.631], [6.051, 2.717, 0.771], [4.765, 0.721, 6.296], [2.663, 6.453, 1.245], [0.349, 6.331, 5.995], [7.839, 0.323, 5.165], [7.523, 9.17, 1.77], [6.563, 9.286, 9.02], [9.932, 9.957, 7.661], [1.308, 3.719, 3.464], [5.188, 3.65, 4.475], [8.269, 5.897, 7.642], [8.962, 4.045, 0.994], [1.782, 1.0, 8.79], [8.195, 7.711, 4.947], [3.143, 3.613, 7.395], [8.632, 4.054, 4.373]]}}, "structure_relaxed_by_dft": {"cubic_cell_side_angstrom": 10.787, "positions_angstrom": {"Hf": [[4.983, 6.587, 7.047], [3.937, 10.393, 0.918], [9.359, 7.421, 10.6], [0.589, 9.65, 0.719], [10.514, 3.992, 8.971], [8.69, 0.961, 10.192], [3.456, 8.317, 9.401], [6.406, 5.915, 2.191], [2.643, 2.826, 0.493], [0.107, 1.954, 6.0], [6.875, 2.964, 7.697], [3.195, 6.082, 4.58]], "O": [[3.23, 10.145, 5.256], [1.96, 5.193, 6.304], [4.85, 6.477, 1.01], [2.984, 6.482, 10.078], [9.232, 2.932, 10.089], [2.107, 4.562, 1.582], [7.99, 2.063, 1.28], [10.617, 8.817, 9.796], [5.442, 9.892, 7.559], [5.376, 7.4, 8.985], [0.898, 2.86, 7.663], [8.292, 2.073, 4.102], [6.94, 4.657, 0.396], [7.515, 7.319, 0.774], [4.967, 2.819, 7.002], [8.343, 5.234, 2.737], [10.388, 5.767, 7.899], [0.745, 7.334, 1.465], [3.049, 1.27, 7.193], [6.815, 2.118, 9.556], [10.085, 3.223, 2.483], [3.062, 2.563, 9.253], [2.071, 0.548, 0.082], [0.827, 0.044, 6.721], [6.125, 3.648, 2.627], [4.85, 9.648, 10.098], [3.445, 10.376, 2.83], [0.96, 3.323, 10.346], [7.337, 10.277, 0.099], [4.416, 3.908, 0.193], [9.78, 5.437, 10.529], [6.943, 7.728, 3.362], [4.621, 1.738, 4.528], [6.526, 5.021, 8.31], [9.023, 5.917, 5.643], [1.086, 5.769, 3.83], [10.679, 0.981, 3.992], [10.057, 7.709, 4.182], [2.303, 9.78, 8.592], [8.766, 3.79, 7.692], [3.045, 7.489, 2.985], [5.459, 9.374, 1.964], [0.987, 9.638, 2.832], [8.18, 10.458, 8.597], [0.188, 8.242, 6.98], [3.212, 7.628, 7.507], [1.99, 2.023, 2.362], [4.012, 5.059, 8.388], [5.101, 5.739, 3.628], [4.479, 7.596, 5.327], [3.205, 4.129, 3.936], [10.481, 0.648, 9.095], [1.758, 7.696, 5.112], [10.068, 0.536, 1.024], [4.429, 5.015, 5.951], [6.017, 10.134, 4.84], [8.318, 10.515, 3.141], [2.585, 8.838, 0.461], [4.456, 1.522, 0.956], [6.776, 1.295, 6.554], [8.246, 7.595, 8.883], [9.29, 0.927, 6.515], [1.847, 2.24, 4.994], [7.01, 3.981, 5.549], [10.498, 3.76, 5.095], [9.519, 8.802, 1.302], [6.93, 7.048, 6.509], [8.581, 9.334, 5.995]], "Ti": [[9.421, 1.265, 2.649], [0.846, 7.826, 3.285]], "Zr": [[2.018, 0.587, 3.784], [4.65, 9.045, 3.876], [5.169, 5.498, 10.0], [2.079, 9.101, 6.621], [6.039, 2.704, 0.765], [4.756, 0.719, 6.293], [2.66, 6.469, 1.221], [0.352, 6.316, 5.99], [7.836, 0.324, 5.164], [7.514, 9.161, 1.769], [6.56, 9.268, 9.012], [9.916, 9.926, 7.666], [1.301, 3.716, 3.461], [5.181, 3.644, 4.458], [8.265, 5.891, 7.639], [8.943, 4.046, 0.994], [1.775, 1.015, 8.795], [8.155, 7.709, 4.947], [3.13, 3.593, 7.376], [8.622, 4.06, 4.374]]}}, "run_times": ["melt and quench on the learned potential PET-MAD-S 1.6 (with VASP's single points, to correct its pressure), 6 runs (99 to 102 atoms): 6,862 to 10,699 s each on 4 vCPUs (AMD EPYC).", "r²SCAN+rVV10 relaxation in VASP, 6 runs (99 to 102 atoms): 423 to 1,552 s each on 16 vCPUs (AMD EPYC, Intel Xeon).", "r²SCAN response to a field in VASP, 4 runs (102 atoms): 954 to 4,270 s each on 16 vCPUs (AMD EPYC, Intel Xeon).", "r²SCAN+rVV10 force constants in VASP, 4 runs (102 atoms): 329 to 963 s each on 16 vCPUs (AMD EPYC, Intel Xeon).", "r²SCAN+rVV10 elastic constants in VASP, 6 runs (99 to 102 atoms): 505 to 2,204 s each on 16 vCPUs (AMD EPYC).", "HSE06 levels in VASP, 4 runs (102 atoms): 209 to 333 s each on 16 vCPUs (AMD EPYC, Intel Xeon).", "r²SCAN optical spectrum in VASP, 4 runs (102 atoms): 665 to 1,056 s each on 16 vCPUs (AMD EPYC, Intel Xeon)."]}